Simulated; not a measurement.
{"formula": "K3CePu2S6", "space_group": "C2/m", "property": "refractive index and optical absorption", "method": {"name": "r²SCAN+rVV10 by independent particles, moved to HSE06's gap, without excitons, local fields, phonons or spin–orbit coupling", "program": "dft", "known_error": "We have no test on magnets, and in our tests on 54 other crystals with direct gaps over 1.2 eV, it missed the refractive index measured below the gap by 3% on average."}, "notes": ["Spin–orbit coupling, which is left out, splits a partly filled f shell, and may change the gap and this spectrum markedly.", "The onsets share the error of HSE06's gap. We have no test on such magnets, and in our tests on four magnetic dioxides of actinides HSE06 missed the measured gap by 0.3 eV on average.", "Coordinates of k are in the reciprocal axes of the conventional cell.", "The remaining notes are on the crystal's structure and ground state.", "r²SCAN leaves the 4f electron of trivalent Ce at the Fermi level, which can make an insulator a metal. A partly filled 4f shell has several states in r²SCAN, and a calculation can end in one that is up to 0.1 eV per atom above the lowest.", "A partly filled 5f shell has several states in r²SCAN, and a calculation can end in one that is up to 0.1 eV per atom above the lowest, with another gap and another ranking of the magnetic orders.", "r²SCAN puts the filled 5f levels of plutonium too high and the empty ones too low, so the real gap may be much wider than r²SCAN's.", "r²SCAN+rVV10 can choose the wrong magnetic order, or give one to a crystal that really has none."], "caution": "Some of these results are doubtful; see the notes after them.", "structure": {"cell": {"a": 7.187, "b": 12.55, "c": 7.625, "beta": 108.45}, "sites": [["K", "2a", 0, 0, 0], ["K", "4g", 0, 0.3338, 0], ["Ce", "2d", 0, 0.5, 0.5], ["Pu", "4h", 0, 0.1667, 0.5], ["S", "4i", 0.2306, 0, 0.7077], ["S", "8j", 0.2379, 0.3313, 0.7075]], "relaxed_in": "r²SCAN+rVV10", "starting_structure": "a calculated one from the Alexandria database"}, "values": {"refractive_index_at_long_wavelengths": 2.1, "electronic_permittivity": 4.39, "refractive_index_at_589_nm": 2.19, "refractive_index_at_589_nm_by_polarisation": {"nearly perpendicular to the ab plane": 2.02, "at 4° from a": 2.25, "along b": 2.28}, "birefringence_at_long_wavelengths": 0.197, "birefringence_at_589_nm": 0.268, "abbe_number": null, "onset_of_direct_absorption_at_1_per_μm_eV": 2.53, "onset_above_band_gap_eV": 0.41, "onset_of_direct_absorption_at_10_per_μm_eV": 3.86, "direct_absorption_at_589_nm_per_μm": 0, "efficiency_of_an_ideal_solar_cell_0.5_μm_thick_by_direct_absorption_percent": 6.9}, "ground_state": {"method": "r²SCAN+rVV10", "program": "dft", "energy_above_hull_meV_per_atom": 0, "magnetic_order": "ferromagnetic", "kind_of_order_is_decided_in_this_method": false}, "notes_on_the_results": {"notes": ["Every transition is moved up by 2.26 eV, which makes the least direct gap 2.53 eV, as in HSE06. The band gap in HSE06 is 2.12 eV, and without phonons nothing is absorbed between the two.", "The transition across r²SCAN+rVV10's least direct gap, at the zone-boundary point k = (0, 0, 0.5), is forbidden or nearly so: its Kane energy 2|p|²/m is under 0.01 eV. No transition at that point up to 3.0 eV higher has a mean Kane energy of 1 eV.", "Some polarisation reaches 1 per μm at 2.53 eV, and each has done so by 2.97 eV. But they don't all reach it at once until 3.22 eV.", "Up to 10 eV, the mean ε₂, smoothed by 0.1 eV, has peaks of 2.0 at 4.1 eV and 5.1 at 6.6 eV.", "The mean index rises by 0.1284 from 656 to 486 nm, for an Abbe number of 9.3, which doesn't count, since the crystal absorbs at or near those wavelengths.", "Sunlight (AM1.5G) offers 12.1 mA/cm² above the band gap of 2.12 eV, of which a film 500 nm thick on a mirror, with no reflection at its front, absorbs 4.2 by direct transitions. With only the radiative loss of a perfect absorber with that gap, a film's efficiency would be 6.9%. With so indirect a gap a real film also absorbs with a phonon's help, as silicon does, and could be far more efficient. That is as uncertain as the absorption near the edge.", "The shift exceeds the gap that it corrects, so the strength of the absorption near the edge is uncertain. Where that absorption is strong, the index is uncertain too, even at long wavelengths. In a magnet one shift for all transitions is crude, and those within an ion's own shell, which colour many such crystals, are missing. With Pu, spin–orbit coupling could lower the edge by anything from almost nothing to about 1.2 eV, and no value from this spectrum is corrected for that. If p, d or f levels of Pu form a band edge, spin–orbit coupling mixes them, which can brighten a weak or forbidden transition, though not one that parity forbids, and can shrink the spread between polarisations. r²SCAN+rVV10 misplaces the f levels of Ce and Pu, so the transitions from or to them are unreliable.", "The remaining notes are on the crystal's structure and ground state.", "The ground state's moments on plutonium are the spins alone, without the orbital moments that spin–orbit coupling brings. The real moments on plutonium, and their order, may be quite different, or they may vanish.", "The magnetic order is undecided, since the lowest states are too close to rank with confidence.", "The gap depends on the order: in r²SCAN+rVV10 and on the same k-points, another state, with opposed spins and no net moment, has a gap that is 0.12 eV wider."]}, "run_times": {"this_property": ["HSE06 single point with band energies, 2 runs (12 atoms, 3×3×3 k-mesh, bands at 5 k-points, spin-polarised): 4.9 to 17 min each on 16 vCPUs (AMD EPYC).", "PBEsol+U single point, 2 runs (12 atoms, 8 k-points, spin-polarised): 16 to 94 s each on 4 vCPUs.", "PBEsol+U search for the lowest filling of the orbitals (12 atoms, 8 k-points, spin-polarised, light settings): 65 s on 4 vCPUs (AMD EPYC).", "r²SCAN+rVV10 single point with independent-particle optics, 2 runs (12 atoms, 192 k-points, spin-polarised): 2.5 min (1 k-point for the optics, 52 empty bands) and 14 min (95 empty bands, k·p interpolation between the k-points) on 16 vCPUs (AMD EPYC).", "Together these used 10 vCPU-hours."]}}